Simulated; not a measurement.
{"formula": "Ag3Sc2GeSe6", "space_group": "C2/m", "property": "orbital make-up of the electronic states", "method": {"name": "r²SCAN, with Löwdin's projections of the states", "program": "our DFT code", "known_error": "In our tests on 61 crystals, our DFT code and VASP agreed within 0.05 eV on a centre and 1 point on a share nine times in ten, but another choice of orbitals often changes a share by 10 to 60% of itself, and typically moves a centre by 0.1 eV, or by 0.3 for an early metal's d and 0.7 for a metal's p."}, "notes": ["Our DFT code projects the states on free atoms' orbitals, made orthogonal by Löwdin's method, and our own script averages over energy, so counts and shares are approximate.", "A shell's centre is the mean energy of the middle 80% of its filled states, over all its element's atoms, and its marks are the means around their 10% and 90% points. Its count includes its share of the bonds, so a formally empty shell has one too.", "Energies are from the Fermi level, and states are counted down to −12 eV, or −17 for Sc 3d, Ge 4s, Ge 4p and Se 4p. A shell may have gaps between its marks, so its centre is a mean and needn't be a level. Weight in a distant band can pull a mark far out, and the centre too.", "Densities of states are of both spins, and are converged to about 5%, except beside narrow peaks and in dips. Those at the Fermi level are averaged over about 0.1 eV, so beside a steep edge they take in its tail.", "The rest of the states lies in shells that aren't named, such as most elements' outer s, or in no orbital, as between the atoms. Most metals' empty p shells aren't projected on, so their neighbours' counts and shares take in part of that weight.", "The d shell of Sc is wide enough to take in part of the neighbours' states, so its weight in the filled states and at the Fermi level can be too high.", "These states are calculated without spin–orbit coupling, which would split Se 4p."], "structure": {"cell": {"a": 17.516, "b": 3.895, "c": 7.871, "beta": 104.09}, "sites": [["Ag", "2a", 0, 0, 0], ["Ag", "4i", 0.3283, 0, 0.6529], ["Sc", "4i", 0.3344, 0, 0.1599], ["Ge", "2c", 0, 0, 0.5], ["Se", "4i", 0.1591, 0, 0.5961], ["Se", "4i", 0.174, 0, 0.0843], ["Se", "4i", 0.4966, 0, 0.2543]], "relaxed_in": "r²SCAN", "starting_structure": "a calculated one from the Alexandria database"}, "values": {"filled_shells": {"Ag 4d": {"electrons_per_atom": 9.9, "centre_eV": -3.57, "lower_mark_eV": -4.5, "upper_mark_eV": -1.9}, "Sc 3d": {"electrons_per_atom": 1.6, "centre_eV": null, "lower_mark_eV": null, "upper_mark_eV": -0.9}, "Ge 4s": {"electrons_per_atom": 1.7, "centre_eV": -7.4, "lower_mark_eV": -11.8, "upper_mark_eV": -1.3}, "Ge 4p": {"electrons_per_atom": 2.0, "centre_eV": null, "lower_mark_eV": null, "upper_mark_eV": -1.5}, "Se 4p": {"electrons_per_atom": 4.7, "centre_eV": -2.91, "lower_mark_eV": -5.0, "upper_mark_eV": -0.9}}, "states_at_the_fermi_level_per_eV_per_atom": 0.21, "mean_states_per_eV_per_atom_in_ranges_from_the_fermi_level": {"−1.5 to 0 eV": 0.58, "−0.3 to 0 eV": 0.23, "0 to 0.3 eV": 0.18, "0 to 1.5 eV": 0.071}, "shares_at_the_fermi_level_percent": {"Se 4p": 55, "Ge 4s": 16, "Sc 3d": 11, "Ag 4d": 10, "Ge 4p": 2, "the rest": 7}, "states_at_the_fermi_level_per_eV_per_atom_of_its_element": {"Ag 4d": 0.082, "Sc 3d": 0.14, "Ge 4s": 0.42, "Ge 4p": 0.04, "Se 4p": 0.23}}, "ground_state": {"method": "r²SCAN", "program": "our DFT code", "energy_above_hull_meV_per_atom": 79, "magnetic_order": "none"}, "notes_on_the_results": {"notes": ["Part of Sc 3d lies far down, among the s bands, which pull its lower mark down to −9.0 eV, and can pull its centre too, which comes out at −2.85 eV, so neither is given as a value.", "Part of Ge 4p lies far down, among the s bands, which pull its lower mark down to −13.1 eV, and can pull its centre too, which comes out at −4.92 eV, so neither is given as a value.", "Within 1.5 eV of the Fermi level the density of states, per eV and atom and averaged over about 0.1 eV, is highest (0.86) at −0.90 eV. Unaveraged, it is under 0.002, as in a gap or a very light band, from about +0.72 to +1.32 eV.", "The remaining notes are on the crystal's structure and ground state.", "The ground state's Fermi level lies about 0.7 eV below a gap of about 0.6 eV, with 1 hole between them for every 12 atoms."]}, "run_times": {"this_property": ["Our DFT code, r²SCAN single point with density of states (12 atoms, 405 k-points, 2,601-point k-mesh for the density of states): 2.4 min on 16 vCPUs (Intel Xeon)."]}}